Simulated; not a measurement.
{"formula": "MgZn3Se4", "space_group": "P-43m", "property": "point defect", "of": {"defect": "Mg on Zn's site"}, "method": {"name": "r²SCAN supercell at one k-point, searched from several starting structures in PBEsol, corrected for its size, and set against HSE06's band edges, with the energies of the states that are stable or nearly so from a larger supercell of 96 atoms", "program": "VASP 6.6.1, with our DFT code for the band edges and the permittivity, and pydefect 0.10.1 for the correction", "known_error": "This sort of defect wasn't checked systematically, but donors' levels deeper than 0.1 eV were 0.4 eV from measured ones on average, and anion vacancies' 0.6 eV; formation energies were 0.5 eV off for Schottky and Frenkel pairs, nearly all in halides, and a like calculation of neutral oxygen vacancies was 0.8 eV off; those tests had no larger supercell."}, "notes": ["An electron that might trap itself beside it wasn't sought. Only the nearest neighbours are listed, so longer bonds may be left out. HSE06 often makes so wide a gap too narrow, by a few tenths of an eV or, in the widest, by over 2 eV, so levels may lie further from one edge or both than is given, and one just inside the true gap may be missed. The edges' error also passes into the formation energies of charged states, and of those with a shallow or localised carrier.", "The remaining notes are on the crystal's structure and ground state.", "The gap in r²SCAN is typically 20 to 30% too narrow, by our tests."], "caution": "Some of these results are doubtful; see the notes after them.", "structure": {"cell": {"a": 5.738}, "sites": [["Mg", "1a", 0, 0, 0], ["Zn", "3c", 0, 0.5, 0.5], ["Se", "4e", 0.2562, 0.2562, 0.2562]], "relaxed_in": "r²SCAN", "starting_structure": "an ordered model of a disordered alloy, made by putting other elements into a structure from the Materials Project or the Crystallography Open Database and relaxing it with the learned potential PET-OMat"}, "values": {"host_band_gap_eV": 2.63, "stable_charges": [0], "transition_levels": [], "formation_energy_with_fermi_level_at_valence_band_top_eV": {"0": 0.02}, "formation_energy_with_fermi_level_in_mid_gap_eV": 0.02, "growth_for_these_energies": {"favours_the_defect": "most", "chemical_potentials_from_elements_at_0_K_eV": {"Mg": -1.24, "Zn": 0.0}, "in_equilibrium_with": ["the phases into which the crystal would decompose, in its place", "solid MgSe from the Materials Project"]}}, "ground_state": {"method": "r²SCAN", "program": "our DFT code", "energy_above_hull_meV_per_atom": 14, "magnetic_order": "none"}, "notes_on_the_results": {"notes": ["Charges from +2 to −2 were calculated, in a supercell of 48 atoms whose images lie 9.9 Å apart. There, at one mean-value k-point, away from Γ, VASP relaxed 16 defect structures with PBEsol, and then, with r²SCAN, the best at each charge that the defect held. A relaxation stops, often at its first step in the second functional, once it is predicted to gain under 4 meV more in the first or 8 meV in the second, and that gain is counted. One that runs out of steps may have up to 50 meV left. The size correction (after Kumagai and Oba) uses a static permittivity of 8.8.", "Aligned by the mean electrostatic potential, HSE06's valence-band top lies 0.34 eV below r²SCAN's, and its conduction-band bottom 0.17 eV above r²SCAN's, whose gap is 2.12 eV with the supercell's settings. Unless it is said below, a deep level stays put while those edges move, so its depth changes by that edge's shift.", "With r²SCAN, VASP also relaxed the states that are stable or nearly so in a larger supercell, of 96 atoms whose images lie 14.1 Å apart, and corrected them likewise. That changed their energies by −0.01 eV at 0. The results include those changes, while the structures and any other state's energy are the first cell's. Counting from the valence-band top, the first cell alone gave no level in the gap.", "The defect is neutral at every Fermi level, with no level in the gap.", "At a charge of 0, it has 4 Se at 2.54 Å, where Zn had 4 Se at 2.46 Å.", "These energies put the crystal 14 meV per atom above its competing phases of other formulas, which is within the functional's error, so it is taken as level with them, which narrows the chemical potentials' range or fixes them.", "With the Fermi level at the valence-band top, the formation energy is 1.15 eV at a charge of +2, 4.17 eV at −1 and 7.13 eV at −2. By these runs those charges are never stable, and in a larger cell the defect may not keep them.", "Another form of this crystal is 2 meV per atom lower, so this one may be unstable to a distortion that this supercell can't hold."]}, "run_times": {"this_property": ["Our DFT code, r²SCAN single point (8 atoms, 54 k-points): 3 s on 4 vCPUs (AMD EPYC 9R45).", "Our DFT code, HSE06 single point (8 atoms, 54 k-points): 18 s on 16 vCPUs (AMD EPYC).", "Our DFT code, r²SCAN single point with band energies (8 atoms, 5×5×5 k-mesh, bands at 4 k-points): 8 s on 4 vCPUs (AMD EPYC).", "Our DFT code, r²SCAN DFPT Γ-point phonons, permittivity and Born charges with their ground state (8 atoms, 5×5×5 k-mesh, further k-points of its own for the field's response): 76 s on 4 vCPUs (Intel Xeon 6975P-C).", "pydefect, finite-size charge corrections, 20 runs: 2 to 4 s each on 4 vCPUs, summing to 42 s.", "Its runs, timed or not, include those on the perfect crystal, and any on an element, but not those behind its hull of competing phases."]}}